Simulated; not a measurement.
{"title": "Selective deposition: Ru(tmm)(CO)₃ [tricarbonyl(trimethylenemethane)ruthenium] on a layer of the inhibitor ethanedithiol [1,2-ethanedithiol] on amorphous Si₃N₄ with 4.3 NH₂ and 4.3 NH per nm²", "layer": {"each_molecule_binds_by": "ethanedithiol + NH₂* → C₂H₅S₂* + NH₃", "molecules_in_the_full_cell": 4, "molecules_per_nm2": 3.4, "note": "The layer is taken as given here, whether or not it would form and last at a process's temperature."}, "notation": "A star marks what is bound to the surface, and an inhibitor's group is written as its formula in square brackets.", "series": [{"series": "Selective deposition: Ru(tmm)(CO)₃ [tricarbonyl(trimethylenemethane)ruthenium] on a layer of ethanedithiol [1,2-ethanedithiol] on each surface", "what_changes": "the surface"}, {"series": "Selective deposition: each precursor on a layer of ethanedithiol [1,2-ethanedithiol] on amorphous Si₃N₄ with 4.3 NH₂ and 4.3 NH per nm²", "what_changes": "the precursor"}, {"series": "Selective deposition: Ru(tmm)(CO)₃ [tricarbonyl(trimethylenemethane)ruthenium] on a layer of each inhibitor on amorphous Si₃N₄ with 4.3 NH₂ and 4.3 NH per nm²", "what_changes": "the inhibitor"}], "method": {"slab": "The slab was cut from a glass that learned NEP potentials quenched from the melt, and that r²SCAN+rVV10 relaxed to zero stress. Its lower part is held, and the cut bonds there are capped with H. The learned PET-MAD-S 1.6 annealed both the glass and the slab's top, and r²SCAN+rVV10 then chose among several forms. Learned potentials proposed the layer's packing. For this record DFT relaxed all but the 39 held atoms of the slab's 129 (Si₃₁C₈H₄₀N₄₂S₈), in a periodic cell of 10.73 by 10.87 Å at 87° (1.16 nm²) that is 30 Å high. Those atoms and that height are the full layer's.", "dft": "Plane-wave PAW DFT, with a cutoff of 540 eV (around which the plane waves fade out), the Γ point alone, Gaussian smearing of 0.01 eV and a dipole correction. Each gas is one molecule in a box, at the same cutoff. Structures were converged on r²SCAN+rVV10's own forces, to 0.05 eV/Å, or at worst 0.1, unless a doubt says otherwise, by our optimiser, in which a learned potential only chooses the next point. Each energy is then a single point with a search for lower electronic states, magnetic ones included. The values in HSE06-D3(BJ), optB88-vdW, rev-vdW-DF2 and ωB97M-V are such single points on r²SCAN+rVV10's structures, and not those methods' own minima or saddles.", "search": "The structures were proposed by the potential PET-MAD (PET-MAD-S 1.6, learned from r²SCAN without spin), with D3(BJ) added. For binding, the whole precursor was dropped on the layer from up to 32 starts, and the lowest were briefly annealed with the layer. A reaction's own start counts as bound too, unless the potential's way in to it has a hump that would hinder it. A lower start behind such a hump is noted, or listed as a reaction if it binds by over 1.8 eV. Each search's energies count from the lowest, in DFT, of a few forms of the layer alone, among them any lower one that it had itself made. These reactions were searched, unless a note says otherwise: the sort that is fastest on the clean face and up to two others, at the roomiest places that the layer leaves, and the likeliest of a few sorts of attack on the inhibitor. For each, the precursor was lowered into the layer from up to 32 starts, held with its bonds half made, and annealed. The lowest structures were climbed to saddles, or scanned along those bonds. Where the top was low, the precursor was also drawn back out by stages, to look for a higher point on its way in. DFT then converged the best path's top and its products, but didn't follow the path between them. A saddle has a negative curvature in DFT along the reacting bonds, and may have soft unstable motions besides. Where none was reached, the top is a structure that springs held, without the springs' energy, which can lie above or below the true saddle. Where the way in has a top too, the values are for the one whose free energy at 500 K is estimated to be higher, and each rate takes whichever is higher by its own method and temperature. A second learned potential also annealed some of the best structures, and its structure is used where DFT found that clearly lower. A lower pose or path, or another reaction altogether, may exist.", "warnings": "The optimiser's points go through the program's interface for dynamics, which can warn of a trajectory's energy whenever the search jumps to an unrelated structure. A real change of electronic state at a given structure shows against its single point, and is then listed as a doubt.", "states": "All of these are r²SCAN+rVV10's, unless a key names another method. An atom's number is its place in the cell, and a bonded neighbour is any atom within about 1.3 times the sum of the covalent radii, which at a saddle can be a mere contact. Energies count from the surface before the step, with any arriving gas far away. A slab's gap and edges are those of the whole thin slab at its k-points, surface states and underside included, so they aren't the material's own. The dipole is the whole cell's, and is positive where its positive end is on top. The room above a site is the mean distance to the inhibitors' nearest heavy atom from points 1.5, 3 and 4.5 Å above it, each counted up to 6 Å. Positions are those of the precursor and the atoms that hold it, with the vacuum along +z.", "rates": "Rates are by transition-state theory, from each named method's energies on r²SCAN+rVV10's structures, with a value for each temperature. The spread is the range of the methods' logarithms. rev-vdW-DF2 and optB88-vdW are close kin, so their agreement shows little. Gases are ideal, with their translation, rigid rotation, symmetry number and spin. Vibrations from the clean face are r²SCAN+rVV10's harmonic ones for the same sort of state without the inhibitor, so they leave out any entropy that crowding takes. Estimated vibrations come from a rule of ours, which turns a gas's rigid motions into soft vibrations and is fitted to calculated ones, so their prefactors are only typical ones. On 919 calculated states, most of them outside that fit, it misses the free energy's thermal part by 12% on average (about 13-fold in a rate at 280 °C), and by far more with bulky ligands, so it's shifted to match a like calculated state where there is one. For a bulky precursor that is bonded or reacting on an insulator's layer, that shift instead comes from fits of ours to how tightly its structure is held, made on about 4,000 calculated states. With each face left out in turn, they miss those states' thermal part by 5% on average (about threefold in a rate at 250 °C). They're less sure in the most crowded states, and at a top that is no saddle. Every site is taken to cover 0.2 nm², to match the calculated one, to ignore its neighbours and to trap each molecule that strikes it while it's empty. Desorption follows from that by detailed balance. “At once” marks a constant over kT/h, about 10¹³ s⁻¹, where this theory fails and no spread is given. A reaction's rate is how fast an unreacted site is converted for good, if that were its only reaction. A product can fall back until its by-product leaves, or until a further step uses it up, which is assumed to take a second. Only the time that a site spends unreacted is counted, so a rate can exceed that step's. The rate includes the wait for a molecule, so it can't exceed the collisions, and methods that all reach that limit may still differ on the barrier. Tunnelling, other conformers and a weakly bound molecule's free gliding are left out, so the spread isn't the whole error. These are single steps on an ideal face, and not rates of growth."}, "known_errors": ["This method's transition states missed our check against measurements: r²SCAN+rVV10 put 18 of 19, mostly of small molecules on silicon and metals, lower against the gas than experiments do, and was off by 0.38 eV on average (76% of their mean size, or 3.7 decades in a rate at 250 °C), and rev-vdW-DF2 by 0.30 eV (59%). A second check judged r²SCAN+rVV10's mean errors by pass marks that we fixed beforehand. Its measurements are mostly of small molecules, and its desorptions mostly of weakly bound ones, near 200 K. The 55 free-energy barriers to desorption from metals were 22% off, mostly too high, which passes, but is no better than guessing one value for all (rev-vdW-DF2 was 30% off, mostly too low, and misses). Without Au and Ag r²SCAN+rVV10's error is 32%, which would miss. The 31 on bare oxides and graphite were 18% off, which passes (rev-vdW-DF2 was 29% off, and misses). The 20 prefactors of desorption were 1.5 decades off, mostly too high, which only just passes, but is no better than guessing one value for all. The 16 free-energy barriers to a first reaction on metals were 26% off, mostly too low, which misses (rev-vdW-DF2 was 26% off, mostly too low, and misses). The 14 free-energy barriers to a layer's decomposition on metals were 51% off, mostly too high, which misses, and is no better than guessing one value for all (rev-vdW-DF2 was 50% off, and misses). The worst was four times too high, in a perfect layer that left its fragments no free site, and 3 more layers gave no value. The 10 chances that a precursor reacts at a collision were 4.2 decades off, too high in 8, which misses, and is no better than guessing one value for all (rev-vdW-DF2 was 4.0 decades off, too high in 8, and misses). About half of those references are our estimates from the dose that saturates a face, whereas the calculation is for its best site. The 12 chances that H₂ or CH₄ reacts at a collision with a metal were 1.6 decades off, too high in 12, which passes (rev-vdW-DF2 was 1.0 decades off, too high in 10, and passes). The 43 full layers' densities were 27% off, which misses. On metals the outcome was right for 42 of 43 molecules that react on heating, and 18 of 27 that leave whole, which misses. Another 5 of its slowest cases hadn't ended. No rate was checked for a precursor of Mo, Ru or Hf, on a native oxide, or for any precursor on a layer.", "The layer is one packing in a small periodic cell, on an ideal slab, and a missing molecule repeats in every cell. A real layer has a range of gaps, and boundaries and dirt, and can spread aside to make room. A co-reactant can also change it, as by hydrolysing a silane's remaining ligands. So these numbers don't say whether a real film grows. No barrier in a layer has been checked against a measurement.", "Forty cases on layers were searched again, from another seed and with twice the effort. In r²SCAN+rVV10, 76 bound states moved by 0.06 eV on average (5% of the binding), and three were lower by 0.2 to 0.9 eV. 126 reactions' tops moved by 0.15 eV (13% of their mean distance from the gas's level): 12 were lower by 0.2 to 1.3 eV, and 14 higher by 0.2 to 1.0. So the fastest rate at 250 °C moved over a hundredfold on 17 of 75 faces. Both searches share their potentials and their rules for sites, and can miss the same path.", "Outside the rates, energies are electronic ones, extrapolated to no smearing, with no zero-point, thermal or entropy terms and no spin–orbit coupling. They hold for this slab and coverage, and the slab's size wasn't varied for this case.", "These are calculated steps on ideal slabs, and no forecast of whether or where a film grows, even where the methods agree. A rule that we built on such steps called 22 of 50 published cases of selective deposition rightly (44%), where always saying “no selectivity” gets 25.", "The Si₃N₄ slab isn't in its lowest form. The values here count from the slab as it was prepared, unless they say otherwise."], "doubts": ["This is one patch of 1.2 nm² of one glass, whose sites differ from each other and from other patches'. Its top has tetrahedra that share an edge, which may be unusually reactive."], "on_the_full_layer": {"the_layer_alone": {"room_above_the_roomiest_site_Å": 2.9, "gap_eV": {"r²SCAN+rVV10": 3.81, "HSE06-D3(BJ)": 4.64}, "band_edges_from_the_vacuum_eV": {"r²SCAN+rVV10": {"highest_filled": -5.97, "lowest_empty": -2.16}, "HSE06-D3(BJ)": {"highest_filled": -6.51, "lowest_empty": -1.87}}, "dipole_e_Å": -0.51}, "binding": {"value": {"quantity": "adsorption energy of the whole precursor, which is negative where it binds", "eV": {"r²SCAN+rVV10": -0.53, "HSE06-D3(BJ)": -0.57, "optB88-vdW": -0.68, "rev-vdW-DF2": -0.46, "ωB97M-V": -0.61}, "agreement": "The slab's 5 methods with dispersion agree on the sign, and span 0.22 eV, or 42% of r²SCAN+rVV10's value."}, "held_by": "no bond or hydrogen bond, going by distances", "shortest_distances_Å": {"its H to an inhibitor's H": 2.16}, "height_of_its_Ru_above_the_undisturbed_layer's_highest_heavy_atom_Å": 2.4, "bader_charge_of_the_bound_molecule_e": -0.02, "notes_on_the_results": {"doubts": ["The search met a form of the layer that lies 0.21 eV below the one that it was given, and its energies count from that."]}}, "reactions": [{"sort": "loss of its CO to the gas", "equation": "Ru(tmm)(CO)₃ → Ru(tmm)(CO)₂* + CO", "outcome": "DFT converged a saddle, which in the learned potential leads from the whole precursor to the products. On the way in between the inhibitors, the potential found no hump that lay above both its own top of the reaction and a level 1.1 eV under the gas.", "values": [{"quantity": "energy of the saddle, from the layer and the gas apart", "eV": {"r²SCAN+rVV10": 1.89, "HSE06-D3(BJ)": 1.92, "optB88-vdW": 1.6, "rev-vdW-DF2": 1.99, "ωB97M-V": 1.58}, "agreement": "The slab's 5 methods with dispersion agree on the sign, and span 0.41 eV, or 22% of r²SCAN+rVV10's value."}, {"quantity": "barrier, from the bound precursor to the saddle", "eV": {"r²SCAN+rVV10": 2.42, "HSE06-D3(BJ)": 2.49, "optB88-vdW": 2.28, "rev-vdW-DF2": 2.45, "ωB97M-V": 2.19}, "agreement": "The slab's 5 methods with dispersion span 0.30 eV, or 12% of r²SCAN+rVV10's value."}, {"quantity": "that top less the same reaction's on the clean face, each from its own reactants apart, in its own cell and at its own best site, which needn't be the same one", "eV": {"r²SCAN+rVV10": 0.97, "HSE06-D3(BJ)": 1.08, "optB88-vdW": 0.89, "rev-vdW-DF2": 1.0, "ωB97M-V": 0.73}, "agreement": "The slab's 5 methods with dispersion agree on the sign, and span 0.35 eV, or 36% of r²SCAN+rVV10's value."}, {"quantity": "reaction energy with all the products on the surface, from the layer and the gas apart", "eV": {"r²SCAN+rVV10": 1.82, "HSE06-D3(BJ)": 1.84, "optB88-vdW": 1.55, "rev-vdW-DF2": 1.92, "ωB97M-V": 1.5}, "agreement": "The slab's 5 methods with dispersion agree on the sign, and span 0.42 eV, or 23% of r²SCAN+rVV10's value."}, {"quantity": "reaction energy with its last product in the gas, from the layer and the gas apart", "eV": {"r²SCAN+rVV10": 1.77, "HSE06-D3(BJ)": 1.71, "optB88-vdW": 1.54, "rev-vdW-DF2": 1.81, "ωB97M-V": 1.48}, "agreement": "The slab's 5 methods with dispersion agree on the sign, and span 0.33 eV, or 19% of r²SCAN+rVV10's value."}], "states": [{"state": "the reaction's top", "energy_eV": 1.89, "lengths_Å": {"Ru130–N72": 3.23, "Ru130–C141": 2.97}, "height_of_its_Ru_above_the_undisturbed_layer's_highest_heavy_atom_Å": -0.1, "bonded_neighbours_Å": {"N72": "H90 1.02, Si69 1.75, Si59 1.77", "Ru130": "C145 1.87, C143 1.89, C132 2.07, C134 2.13, C133 2.26, C131 2.30", "C141": "O142 1.13"}, "bader_charges_e": {"N72": -1.97, "Ru130": 0.81, "C141": 1.18}, "gap_eV": {"r²SCAN+rVV10": 2.32, "HSE06-D3(BJ)": 3.22}, "dipole_e_Å": -0.62}, {"state": "the products on the surface", "energy_eV": 1.82, "lengths_Å": {"Ru130–N72": 2.66, "Ru130–C141": 3.38}, "height_of_its_Ru_above_the_undisturbed_layer's_highest_heavy_atom_Å": -0.6, "bonded_neighbours_Å": {"N72": "H90 1.03, Si69 1.77, Si59 1.80", "Ru130": "C145 1.86, C143 1.89, C132 2.07, C134 2.14, C133 2.26, C131 2.28", "C141": "O142 1.13"}, "bader_charges_e": {"N72": -1.95, "Ru130": 0.85, "C141": 1.18}, "gap_eV": {"r²SCAN+rVV10": 3.06, "HSE06-D3(BJ)": 3.99}, "dipole_e_Å": -0.74}, {"state": "the surface without what leaves", "energy_eV": 1.77, "lengths_Å": {"Ru130–N72": 2.4}, "height_of_its_Ru_above_the_undisturbed_layer's_highest_heavy_atom_Å": -0.9, "bonded_neighbours_Å": {"N72": "H90 1.03, Si69 1.78, Si59 1.80, Ru130 2.40", "Ru130": "C145 1.86, C143 1.87, C132 2.08, C134 2.16, C133 2.28, C131 2.29, N72 2.40"}, "bader_charges_e": {"N72": -1.93, "Ru130": 0.88}, "gap_eV": {"r²SCAN+rVV10": 3.4, "HSE06-D3(BJ)": 4.18}, "dipole_e_Å": -0.79}], "notes_on_the_results": {"doubts": ["The search met a form of the layer that lies 0.21 eV below the one that it was given, and its energies count from that."]}}, {"sort": "addition of the face's N–H to its tmm ligand and its Ru", "equation": "N–H* + Ru(tmm)(CO)₃ → N–Ru(CO)₃(tmm·H)*"}, {"sort": "an attack at a lone pair of the inhibitor's S", "equation": "[C₂H₅S₂]* + Ru(tmm)(CO)₃ → [C₂H₅S₂]Ru(tmm)(CO)₂* + CO", "outcome": "DFT converged a saddle. On the way in between the inhibitors, the potential found no hump that lay above both its own top of the reaction and a level 1.1 eV under the gas.", "doubts": ["Some of these results are doubtful; see the notes after them."], "values": [{"quantity": "energy of the saddle, from the layer and the gas apart", "eV": {"r²SCAN+rVV10": 1.17, "HSE06-D3(BJ)": 1.13, "optB88-vdW": 0.9, "rev-vdW-DF2": 1.17, "ωB97M-V": 0.99}, "agreement": "The slab's 5 methods with dispersion agree on the sign, and span 0.27 eV, or 23% of r²SCAN+rVV10's value."}, {"quantity": "barrier, from the bound precursor to the saddle", "eV": {"r²SCAN+rVV10": 1.7, "HSE06-D3(BJ)": 1.69, "optB88-vdW": 1.57, "rev-vdW-DF2": 1.63, "ωB97M-V": 1.6}, "agreement": "The slab's 5 methods with dispersion span 0.13 eV, or 8% of r²SCAN+rVV10's value."}, {"quantity": "reaction energy with all the products on the surface, from the layer and the gas apart", "eV": {"r²SCAN+rVV10": 0.21, "HSE06-D3(BJ)": 0.06, "optB88-vdW": -0.01, "rev-vdW-DF2": 0.24, "ωB97M-V": -0.11}, "agreement": "The slab's 5 methods with dispersion disagree on the sign, and span 0.35 eV, or 167% of r²SCAN+rVV10's value."}, {"quantity": "reaction energy with its last product in the gas, from the layer and the gas apart", "eV": {"r²SCAN+rVV10": 0.43, "HSE06-D3(BJ)": 0.28, "optB88-vdW": 0.27, "rev-vdW-DF2": 0.45, "ωB97M-V": 0.13}, "agreement": "The slab's 5 methods with dispersion agree on the sign, and span 0.32 eV, or 74% of r²SCAN+rVV10's value."}], "states": [{"state": "the reaction's top", "energy_eV": 1.17, "lengths_Å": {"Ru130–S115": 3.08, "Ru130–C141": 2.7}, "height_of_its_Ru_above_the_undisturbed_layer's_highest_heavy_atom_Å": 1.9, "bonded_neighbours_Å": {"S115": "H120 1.35, C114 1.82", "Ru130": "C143 1.87, C145 1.89, C132 2.08, C134 2.14, C131 2.26, C133 2.33", "C141": "O142 1.14"}, "bader_charges_e": {"S115": 0.01, "Ru130": 0.84, "C141": 1.12}, "gap_eV": {"r²SCAN+rVV10": 2.81, "HSE06-D3(BJ)": 3.67}, "dipole_e_Å": -0.64}, {"state": "the products on the surface", "energy_eV": 0.21, "lengths_Å": {"Ru130–S115": 2.41, "Ru130–C141": 4.64}, "height_of_its_Ru_above_the_undisturbed_layer's_highest_heavy_atom_Å": 1.6, "bonded_neighbours_Å": {"S115": "H120 1.35, C114 1.82, Ru130 2.41", "Ru130": "C143 1.88, C145 1.89, C132 2.07, C134 2.20, C133 2.25, C131 2.26, S115 2.41", "C141": "O142 1.13"}, "bader_charges_e": {"S115": 0.03, "Ru130": 0.82, "C141": 1.19}, "gap_eV": {"r²SCAN+rVV10": 3.65, "HSE06-D3(BJ)": 4.44}, "dipole_e_Å": -0.7}, {"state": "the surface without what leaves", "energy_eV": 0.43, "lengths_Å": {"Ru130–S115": 2.4}, "height_of_its_Ru_above_the_undisturbed_layer's_highest_heavy_atom_Å": 1.5, "bonded_neighbours_Å": {"S115": "H120 1.35, C114 1.82, Ru130 2.40", "Ru130": "C143 1.88, C145 1.89, C132 2.07, C134 2.20, C131 2.25, C133 2.26, S115 2.40"}, "bader_charges_e": {"S115": 0.03, "Ru130": 0.82}, "gap_eV": {"r²SCAN+rVV10": 3.6, "HSE06-D3(BJ)": 4.38}, "dipole_e_Å": -0.7}], "positions_Å": {"the reaction's top": "C114 5.21 0.47 15.49; S115 3.94 -0.46 16.42; H120 2.92 -0.04 15.63; Ru130 4.72 0.82 19.11; C131 6.06 2.47 18.37; C132 6.36 1.96 19.67; C133 6.95 0.68 19.76; C134 5.31 2.20 20.64; H135 5.58 3.44 18.30; H136 6.72 2.21 17.55; H137 7.08 0.22 20.73; H138 7.63 0.36 18.98; H139 5.40 1.76 21.62; H140 4.77 3.14 20.60; C141 5.90 -1.45 18.26; O142 6.20 -2.41 18.79; C143 3.10 1.67 18.70; O144 2.14 2.28 18.52; C145 3.94 -0.44 20.29; O146 3.48 -1.13 21.09"}, "notes_on_the_results": {"doubts": ["Its saddle wasn't followed down to the reactants and the products.", "The search met a form of the layer that lies 0.21 eV below the one that it was given, and its energies count from that."]}}], "not_searched": ["The clean face's reaction Ru(tmm)(CO)₃ → RuC₇H₆O₃(NH₂)*, with what it took from the face in brackets wasn't searched here."], "rates": {"celsius": [150, 250, 350], "gas_pressure_Pa": 10, "log10_collisions_with_a_site_per_second": [4.2, 4.2, 4.1], "the_whole_molecule": {"vibrations": "estimated", "entropy_of_adsorption_J_per_mol_K_at_250_C_and_1_bar": -184, "desorption": {"log10_rate_constant_per_second": {"r²SCAN+rVV10": [12.6, "at once", "at once"], "rev-vdW-DF2": ["at once", "at once", "at once"], "optB88-vdW": [10.8, 12.1, 13.0], "HSE06-D3(BJ)": [12.1, "at once", "at once"], "ωB97M-V": [11.6, 12.8, "at once"]}}, "log10_share_of_sites_taken_if_it_did_not_react": {"r²SCAN+rVV10": [-8.4, -9.4, -10.1], "rev-vdW-DF2": [-9.2, -10.0, -10.6], "optB88-vdW": [-6.6, -8.0, -8.8], "HSE06-D3(BJ)": [-7.9, -9.0, -9.7], "ωB97M-V": [-7.4, -8.6, -9.4], "spread": [2.6, 2.0, 1.8]}}, "reactions": [{"equation": "Ru(tmm)(CO)₃ → Ru(tmm)(CO)₂* + CO", "vibrations": "from the clean face and estimated", "over_its_transition_state_from_the_bound_molecule": {"log10_prefactor_per_second_at_250_C": 12.4, "log10_rate_constant_per_second": {"r²SCAN+rVV10": [-16.1, -10.6, -6.9], "rev-vdW-DF2": [-16.4, -10.9, -7.2], "optB88-vdW": [-14.4, -9.3, -5.8], "HSE06-D3(BJ)": [-17.0, -11.4, -7.6], "ωB97M-V": [-13.4, -8.5, -5.2], "spread": [3.6, 2.9, 2.4]}}, "log10_rate_per_site_per_second_if_it_were_the_only_reaction": {"r²SCAN+rVV10": [-24.5, -20.0, -17.0], "rev-vdW-DF2": [-25.6, -21.0, -17.8], "optB88-vdW": [-21.0, -17.3, -14.7], "HSE06-D3(BJ)": [-24.9, -20.4, -17.3], "ωB97M-V": [-20.8, -17.1, -14.5], "spread": [4.8, 3.9, 3.3]}}, {"equation": "N–H* + Ru(tmm)(CO)₃ → N–Ru(CO)₃(tmm·H)*"}, {"equation": "[C₂H₅S₂]* + Ru(tmm)(CO)₃ → [C₂H₅S₂]Ru(tmm)(CO)₂* + CO, where the inhibitor's group is in square brackets", "vibrations": "estimated", "over_its_transition_state_from_the_bound_molecule": {"log10_prefactor_per_second_at_250_C": 13.4, "arrhenius_activation_energy_eV_at_250_C": {"r²SCAN+rVV10": 1.67, "rev-vdW-DF2": 1.6, "optB88-vdW": 1.55, "HSE06-D3(BJ)": 1.67, "ωB97M-V": 1.57}, "log10_rate_constant_per_second": {"r²SCAN+rVV10": [-6.5, -2.7, -0.1], "rev-vdW-DF2": [-5.6, -2.0, 0.5], "optB88-vdW": [-5.0, -1.5, 0.9], "HSE06-D3(BJ)": [-6.4, -2.7, -0.1], "ωB97M-V": [-5.3, -1.7, 0.7], "spread": [1.5, 1.2, 1.0]}}, "log10_reverse_rate_constant_per_second": {"r²SCAN+rVV10": [0.9, 3.1, 4.5], "rev-vdW-DF2": [1.3, 3.4, 4.8], "optB88-vdW": [1.5, 3.5, 4.9], "HSE06-D3(BJ)": [-0.3, 2.1, 3.7], "ωB97M-V": [-0.7, 1.8, 3.5], "spread": [2.2, 1.7, 1.4]}, "desorption_of_its_by_product": {"log10_rate_constant_per_second": {"r²SCAN+rVV10": ["at once", "at once", "at once"], "rev-vdW-DF2": ["at once", "at once", "at once"], "optB88-vdW": [12.7, "at once", "at once"], "HSE06-D3(BJ)": ["at once", "at once", "at once"], "ωB97M-V": ["at once", "at once", "at once"]}}, "log10_chance_that_a_colliding_molecule_reacts_before_it_leaves": {"r²SCAN+rVV10": [-19.1, -16.2, -14.3], "rev-vdW-DF2": [-19.0, -16.2, -14.3], "optB88-vdW": [-15.8, -13.6, -12.1], "HSE06-D3(BJ)": [-18.5, -15.8, -13.9], "ωB97M-V": [-16.9, -14.5, -12.8], "spread": [3.3, 2.6, 2.2]}, "log10_rate_per_site_per_second_if_it_were_the_only_reaction": {"r²SCAN+rVV10": [-14.8, -12.1, -10.1], "rev-vdW-DF2": [-14.8, -12.0, -10.1], "optB88-vdW": [-11.6, -9.4, -7.9], "HSE06-D3(BJ)": [-14.3, -11.6, -9.8], "ωB97M-V": [-12.7, -10.3, -8.7], "spread": [3.2, 2.7, 2.2]}}]}}, "on_the_layer_with_one_molecule_missing": {"the_layer_alone": {"room_above_the_roomiest_site_Å": 3.9, "gap_eV": {"r²SCAN+rVV10": 4.1, "HSE06-D3(BJ)": 4.98}, "band_edges_from_the_vacuum_eV": {"r²SCAN+rVV10": {"highest_filled": -5.93, "lowest_empty": -1.83}, "HSE06-D3(BJ)": {"highest_filled": -6.52, "lowest_empty": -1.54}}, "dipole_e_Å": -0.41}, "binding": {"value": {"quantity": "adsorption energy of the whole precursor, which is negative where it binds", "eV": {"r²SCAN+rVV10": -0.77, "HSE06-D3(BJ)": -0.83, "optB88-vdW": -0.98, "rev-vdW-DF2": -0.69, "ωB97M-V": -0.9}, "agreement": "The slab's 5 methods with dispersion agree on the sign, and span 0.29 eV, or 38% of r²SCAN+rVV10's value."}, "held_by": "no bond or hydrogen bond, going by distances", "shortest_distances_Å": {"its C to the face's H": 2.5}, "height_of_its_Ru_above_the_undisturbed_layer's_highest_heavy_atom_Å": 1.0, "bader_charge_of_the_bound_molecule_e": -0.04, "notes_on_the_results": {"doubts": ["The search met a form of the layer that lies 0.21 eV below the one that it was given, and its energies count from that."]}}, "reactions": [{"sort": "loss of its CO to the gas", "equation": "Ru(tmm)(CO)₃ → Ru(tmm)(CO)₂* + CO", "outcome": "DFT converged a saddle. On the way in between the inhibitors, the potential found no hump that lay above both its own top of the reaction and a level 1.1 eV under the gas.", "doubts": ["Some of these results are doubtful; see the notes after them."], "values": [{"quantity": "energy of the saddle, from the layer and the gas apart", "eV": {"r²SCAN+rVV10": 1.37, "HSE06-D3(BJ)": 1.35, "optB88-vdW": 1.07, "rev-vdW-DF2": 1.45, "ωB97M-V": 1.15}, "agreement": "The slab's 5 methods with dispersion agree on the sign, and span 0.38 eV, or 28% of r²SCAN+rVV10's value."}, {"quantity": "barrier, from the bound precursor to the saddle", "eV": {"r²SCAN+rVV10": 2.14, "HSE06-D3(BJ)": 2.18, "optB88-vdW": 2.05, "rev-vdW-DF2": 2.14, "ωB97M-V": 2.05}, "agreement": "The slab's 5 methods with dispersion span 0.13 eV, or 6% of r²SCAN+rVV10's value."}, {"quantity": "that top less the same reaction's on the clean face, each from its own reactants apart, in its own cell and at its own best site, which needn't be the same one", "eV": {"r²SCAN+rVV10": 0.45, "HSE06-D3(BJ)": 0.5, "optB88-vdW": 0.36, "rev-vdW-DF2": 0.46, "ωB97M-V": 0.3}, "agreement": "The slab's 5 methods with dispersion agree on the sign, and span 0.20 eV, or 44% of r²SCAN+rVV10's value."}, {"quantity": "reaction energy with all the products on the surface, from the layer and the gas apart", "eV": {"r²SCAN+rVV10": 0.63, "HSE06-D3(BJ)": 0.5, "optB88-vdW": 0.33, "rev-vdW-DF2": 0.7, "ωB97M-V": 0.22}, "agreement": "The slab's 5 methods with dispersion agree on the sign, and span 0.48 eV, or 76% of r²SCAN+rVV10's value."}, {"quantity": "reaction energy with its last product in the gas, from the layer and the gas apart", "eV": {"r²SCAN+rVV10": 0.82, "HSE06-D3(BJ)": 0.71, "optB88-vdW": 0.58, "rev-vdW-DF2": 0.88, "ωB97M-V": 0.43}, "agreement": "The slab's 5 methods with dispersion agree on the sign, and span 0.45 eV, or 55% of r²SCAN+rVV10's value."}], "states": [{"state": "the reaction's top", "energy_eV": 1.37, "lengths_Å": {"Ru124–N94": 2.97, "Ru124–C135": 2.76}, "height_of_its_Ru_above_the_undisturbed_layer's_highest_heavy_atom_Å": -0.2, "bonded_neighbours_Å": {"N94": "H96 1.01, H95 1.01, Si62 1.74", "Ru124": "C139 1.87, C137 1.88, C126 2.08, C128 2.14, C127 2.26, C125 2.31", "C135": "O136 1.14"}, "bader_charges_e": {"N94": -1.58, "Ru124": 0.83, "C135": 1.1}, "gap_eV": {"r²SCAN+rVV10": 2.66, "HSE06-D3(BJ)": 3.58}, "dipole_e_Å": -0.45}, {"state": "the products on the surface", "energy_eV": 0.63, "lengths_Å": {"Ru124–N94": 2.36, "Ru124–C135": 5.37}, "height_of_its_Ru_above_the_undisturbed_layer's_highest_heavy_atom_Å": -0.8, "bonded_neighbours_Å": {"C135": "O136 1.13"}, "bader_charges_e": {"N94": -1.51, "Ru124": 0.85, "C135": 1.2}, "gap_eV": {"r²SCAN+rVV10": 3.6, "HSE06-D3(BJ)": 4.5}, "dipole_e_Å": -0.64}, {"state": "the surface without what leaves", "energy_eV": 0.82, "lengths_Å": {"Ru124–N94": 2.36}, "height_of_its_Ru_above_the_undisturbed_layer's_highest_heavy_atom_Å": -0.8, "bader_charges_e": {"N94": -1.51, "Ru124": 0.85}, "gap_eV": {"r²SCAN+rVV10": 3.59, "HSE06-D3(BJ)": 4.5}, "dipole_e_Å": -0.63}], "notes_on_the_results": {"doubts": ["Its saddle wasn't followed down to the reactants and the products.", "The search met a form of the layer that lies 0.21 eV below the one that it was given, and its energies count from that."]}}, {"sort": "addition of the face's N–H to its tmm ligand and its Ru", "equation": "N–H* + Ru(tmm)(CO)₃ → N–Ru(CO)₃(tmm·H)*"}, {"sort": "an attack at a lone pair of the inhibitor's S", "equation": "[C₂H₅S₂]* + Ru(tmm)(CO)₃ → [C₂H₅S₂]Ru(tmm)(CO)₂* + CO", "outcome": "DFT converged a saddle. On the way in between the inhibitors, the potential found no hump that lay above both its own top of the reaction and a level 1.1 eV under the gas.", "doubts": ["Some of these results are doubtful; see the notes after them."], "values": [{"quantity": "energy of the saddle, from the layer and the gas apart", "eV": {"r²SCAN+rVV10": 1.16, "HSE06-D3(BJ)": 1.14, "optB88-vdW": 0.93, "rev-vdW-DF2": 1.17, "ωB97M-V": 1.05}, "agreement": "The slab's 5 methods with dispersion agree on the sign, and span 0.24 eV, or 21% of r²SCAN+rVV10's value."}, {"quantity": "barrier, from the bound precursor to the saddle", "eV": {"r²SCAN+rVV10": 1.93, "HSE06-D3(BJ)": 1.98, "optB88-vdW": 1.91, "rev-vdW-DF2": 1.86, "ωB97M-V": 1.95}, "agreement": "The slab's 5 methods with dispersion span 0.12 eV, or 6% of r²SCAN+rVV10's value."}, {"quantity": "reaction energy with all the products on the surface, from the layer and the gas apart", "eV": {"r²SCAN+rVV10": 0.34, "HSE06-D3(BJ)": 0.2, "optB88-vdW": 0.16, "rev-vdW-DF2": 0.38, "ωB97M-V": 0.07}, "agreement": "The slab's 5 methods with dispersion agree on the sign, and span 0.31 eV, or 91% of r²SCAN+rVV10's value."}, {"quantity": "reaction energy with its last product in the gas, from the layer and the gas apart", "eV": {"r²SCAN+rVV10": 0.48, "HSE06-D3(BJ)": 0.36, "optB88-vdW": 0.34, "rev-vdW-DF2": 0.51, "ωB97M-V": 0.22}, "agreement": "The slab's 5 methods with dispersion agree on the sign, and span 0.29 eV, or 60% of r²SCAN+rVV10's value."}], "states": [{"state": "the reaction's top", "energy_eV": 1.16, "lengths_Å": {"Ru124–S109": 3.04, "Ru124–C135": 2.61}, "height_of_its_Ru_above_the_undisturbed_layer's_highest_heavy_atom_Å": 2.1, "bonded_neighbours_Å": {"S109": "H114 1.35, C108 1.82", "Ru124": "C139 1.87, C137 1.89, C126 2.07, C128 2.14, C127 2.27, C125 2.29", "C135": "O136 1.14"}, "bader_charges_e": {"S109": 0.02, "Ru124": 0.85, "C135": 1.1}, "gap_eV": {"r²SCAN+rVV10": 2.71, "HSE06-D3(BJ)": 3.56}, "dipole_e_Å": -0.47}, {"state": "the products on the surface", "energy_eV": 0.34, "lengths_Å": {"Ru124–S109": 2.39, "Ru124–C135": 5.58}, "height_of_its_Ru_above_the_undisturbed_layer's_highest_heavy_atom_Å": 1.6, "bonded_neighbours_Å": {"S109": "H114 1.35, C108 1.83, Ru124 2.39", "Ru124": "C139 1.88, C137 1.89, C126 2.07, C128 2.20, C127 2.25, C125 2.26, S109 2.39", "C135": "O136 1.13"}, "bader_charges_e": {"S109": 0.04, "Ru124": 0.81, "C135": 1.19}, "gap_eV": {"r²SCAN+rVV10": 4.01, "HSE06-D3(BJ)": 4.84}, "dipole_e_Å": -0.58}, {"state": "the surface without what leaves", "energy_eV": 0.48, "lengths_Å": {"Ru124–S109": 2.39}, "height_of_its_Ru_above_the_undisturbed_layer's_highest_heavy_atom_Å": 1.6, "bonded_neighbours_Å": {"S109": "H114 1.35, C108 1.83, Ru124 2.39", "Ru124": "C139 1.88, C137 1.89, C126 2.07, C128 2.20, C127 2.25, C125 2.26, S109 2.39"}, "bader_charges_e": {"S109": 0.04, "Ru124": 0.81}, "gap_eV": {"r²SCAN+rVV10": 4.0, "HSE06-D3(BJ)": 4.83}, "dipole_e_Å": -0.6}], "positions_Å": {"the reaction's top": "C108 3.38 1.17 15.95; S109 4.68 -0.07 16.27; H114 4.16 -1.01 15.45; Ru124 4.18 -0.93 19.15; C125 6.10 -0.75 20.39; C126 5.67 -2.06 20.05; C127 5.80 -2.45 18.69; C128 4.42 -2.44 20.65; H129 5.92 -0.38 21.40; H130 6.94 -0.31 19.86; H131 5.42 -3.42 18.38; H132 6.62 -2.04 18.12; H133 3.98 -3.39 20.38; H134 4.20 -2.10 21.66; C135 5.08 1.51 18.88; O136 5.31 2.33 19.62; C137 3.00 0.12 20.18; O138 2.28 0.65 20.91; C139 2.83 -1.80 18.20; O140 2.02 -2.43 17.67"}, "notes_on_the_results": {"doubts": ["Its saddle wasn't followed down to the reactants and the products.", "The search met a form of the layer that lies 0.21 eV below the one that it was given, and its energies count from that."]}}], "not_searched": ["The clean face's reaction Ru(tmm)(CO)₃ → RuC₇H₆O₃(NH₂)*, with what it took from the face in brackets wasn't searched here."], "rates": {"celsius": [150, 250, 350], "gas_pressure_Pa": 10, "log10_collisions_with_a_site_per_second": [4.2, 4.2, 4.1], "the_whole_molecule": {"vibrations": "estimated", "entropy_of_adsorption_J_per_mol_K_at_250_C_and_1_bar": -184, "desorption": {"log10_prefactor_per_second_at_250_C": 17.6, "arrhenius_activation_energy_eV_at_250_C": {"r²SCAN+rVV10": 0.66, "rev-vdW-DF2": 0.58, "optB88-vdW": 0.86, "HSE06-D3(BJ)": 0.72, "ωB97M-V": 0.79}, "log10_rate_constant_per_second": {"r²SCAN+rVV10": [9.7, 11.2, 12.2], "rev-vdW-DF2": [10.6, 12.0, 12.9], "optB88-vdW": [7.3, 9.2, 10.6], "HSE06-D3(BJ)": [8.9, 10.6, 11.7], "ωB97M-V": [8.1, 10.0, 11.2], "spread": [3.3, 2.8, 2.3]}}, "log10_share_of_sites_taken_if_it_did_not_react": {"r²SCAN+rVV10": [-5.5, -7.1, -8.1], "rev-vdW-DF2": [-6.4, -7.8, -8.7], "optB88-vdW": [-3.0, -5.1, -6.4], "HSE06-D3(BJ)": [-4.7, -6.4, -7.6], "ωB97M-V": [-3.9, -5.8, -7.0], "spread": [3.4, 2.7, 2.3]}}, "reactions": [{"equation": "Ru(tmm)(CO)₃ → Ru(tmm)(CO)₂* + CO", "vibrations": "estimated", "over_its_transition_state_from_the_bound_molecule": {"log10_prefactor_per_second_at_250_C": 12.5, "log10_rate_constant_per_second": {"r²SCAN+rVV10": [-12.7, -7.9, -4.6], "rev-vdW-DF2": [-12.7, -7.9, -4.6], "optB88-vdW": [-11.6, -7.0, -3.9], "HSE06-D3(BJ)": [-13.2, -8.3, -4.9], "ωB97M-V": [-11.6, -7.0, -3.9], "spread": [1.6, 1.3, 1.0]}}, "log10_rate_per_site_per_second_if_it_were_the_only_reaction": {"r²SCAN+rVV10": [-18.2, -15.0, -12.7], "rev-vdW-DF2": [-19.1, -15.7, -13.3], "optB88-vdW": [-14.6, -12.1, -10.3], "HSE06-D3(BJ)": [-17.9, -14.7, -12.5], "ωB97M-V": [-15.6, -12.8, -10.9], "spread": [4.5, 3.6, 3.0]}}, {"equation": "N–H* + Ru(tmm)(CO)₃ → N–Ru(CO)₃(tmm·H)*"}, {"equation": "[C₂H₅S₂]* + Ru(tmm)(CO)₃ → [C₂H₅S₂]Ru(tmm)(CO)₂* + CO, where the inhibitor's group is in square brackets", "vibrations": "estimated", "over_its_transition_state_from_the_bound_molecule": {"log10_prefactor_per_second_at_250_C": 13.4, "arrhenius_activation_energy_eV_at_250_C": {"r²SCAN+rVV10": 1.9, "rev-vdW-DF2": 1.84, "optB88-vdW": 1.89, "HSE06-D3(BJ)": 1.95, "ωB97M-V": 1.92}, "log10_rate_constant_per_second": {"r²SCAN+rVV10": [-9.2, -4.9, -1.9], "rev-vdW-DF2": [-8.5, -4.3, -1.4], "optB88-vdW": [-9.0, -4.7, -1.8], "HSE06-D3(BJ)": [-9.8, -5.4, -2.4], "ωB97M-V": [-9.5, -5.1, -2.1], "spread": [1.3, 1.1, 1.0]}}, "log10_reverse_rate_constant_per_second": {"r²SCAN+rVV10": [2.6, 4.4, 5.7], "rev-vdW-DF2": [2.9, 4.7, 5.9], "optB88-vdW": [3.1, 4.8, 6.0], "HSE06-D3(BJ)": [1.1, 3.2, 4.7], "ωB97M-V": [0.6, 2.8, 4.3], "spread": [2.5, 2.0, 1.7]}, "desorption_of_its_by_product": "at once", "log10_chance_that_a_colliding_molecule_reacts_before_it_leaves": {"r²SCAN+rVV10": [-18.9, -16.1, -14.2], "rev-vdW-DF2": [-19.1, -16.3, -14.3], "optB88-vdW": [-16.3, -14.0, -12.4], "HSE06-D3(BJ)": [-18.7, -16.0, -14.1], "ωB97M-V": [-17.6, -15.1, -13.3], "spread": [2.8, 2.3, 1.9]}, "log10_rate_per_site_per_second_if_it_were_the_only_reaction": {"r²SCAN+rVV10": [-14.7, -12.0, -10.0], "rev-vdW-DF2": [-14.9, -12.1, -10.2], "optB88-vdW": [-12.1, -9.8, -8.2], "HSE06-D3(BJ)": [-14.5, -11.8, -9.9], "ωB97M-V": [-13.4, -10.9, -9.2], "spread": [2.8, 2.3, 2.0]}}]}}, "run_times": ["annealing of the layer with the learned potential PET-MAD and D3(BJ), 2 runs (123 to 129 atoms): 1,057 to 1,089 s each on 16 vCPUs (AMD EPYC, Intel Xeon).", "search for the precursor's poses on the layer with the learned potential PET-MAD and D3(BJ), 2 runs (140 to 146 atoms): 788 to 1,032 s each on 16 vCPUs (AMD EPYC).", "search for the precursor's reaction in the layer with the learned potential PET-MAD and D3(BJ), 6 runs (140 to 146 atoms): 2,422 to 4,017 s each on 16 vCPUs (AMD EPYC).", "r²SCAN+rVV10 relaxation of a molecule in the DFT code, with the learned potential PET-MAD choosing the steps, 2 runs (2 to 17 atoms): 14 to 42 s each on 8 vCPUs (AMD EPYC).", "r²SCAN+rVV10 single point of a molecule in the DFT code, with a search for lower electronic states, 2 runs (2 to 17 atoms): 18 to 45 s each on 8 vCPUs (AMD EPYC).", "r²SCAN+rVV10 relaxation, with the learned potential PET-MAD choosing the steps, 24 runs (123 to 146 atoms): 22 to 522 s each on 16 vCPUs (AMD EPYC, Intel Xeon).", "anneals by molecular dynamics, and relaxations with a learned potential, and not DFT, 10 runs (140 to 146 atoms): 108 to 171 s each on one shared H100.", "r²SCAN+rVV10 single point, with a search for lower electronic states, 21 runs (123 to 146 atoms): 50 to 419 s each on 16 vCPUs (AMD EPYC, Intel Xeon).", "r²SCAN+rVV10 search for a saddle in the DFT code, with the learned potential PET-MAD choosing the steps, 10 runs (140 to 146 atoms): 161 to 747 s each on 16 vCPUs (AMD EPYC, Intel Xeon).", "rev-vdW-DF2 single point, with a search for lower electronic states, 2 runs (123 to 129 atoms): 50 to 58 s each on 16 vCPUs (AMD EPYC).", "optB88-vdW single point, with a search for lower electronic states, 2 runs (123 to 129 atoms): 36 to 55 s each on 16 vCPUs (AMD EPYC, Intel Xeon).", "HSE06-D3(BJ) single point, with a search for lower electronic states, 2 runs (123 to 129 atoms): 132 to 723 s each on 16 vCPUs (AMD EPYC, Intel Xeon).", "ωB97M-V single point, with a search for lower electronic states, 2 runs (123 to 129 atoms): 575 to 1,524 s each on 16 vCPUs (AMD EPYC, Intel Xeon).", "rev-vdW-DF2 single point of a molecule in the DFT code, with a search for lower electronic states, 2 runs (2 to 17 atoms): 12 to 36 s each on 8 vCPUs (AMD EPYC).", "optB88-vdW single point of a molecule in the DFT code, with a search for lower electronic states, 2 runs (2 to 17 atoms): 10 to 38 s each on 8 vCPUs (AMD EPYC).", "HSE06-D3(BJ) single point of a molecule in the DFT code, with a search for lower electronic states (17 atoms): 16 s on one H200.", "ωB97M-V single point of a molecule in the DFT code, with a search for lower electronic states (17 atoms): 24 s on one H200.", "HSE06-D3(BJ) single point of a molecule in the DFT code, with a search for lower electronic states (2 atoms): 11 s on 8 vCPUs (AMD EPYC).", "ωB97M-V single point of a molecule in the DFT code, with a search for lower electronic states (2 atoms): 28 s on 8 vCPUs (AMD EPYC).", "rev-vdW-DF2 single points on 9 structures in the DFT code, with a search for lower electronic states, 2 runs (140 to 146 atoms): 918 to 1,068 s each on 16 vCPUs (Intel Xeon).", "optB88-vdW single points on 9 structures in the DFT code, with a search for lower electronic states, 2 runs (140 to 146 atoms): 1,077 to 1,325 s each on 16 vCPUs (Intel Xeon).", "HSE06-D3(BJ) single points on 9 structures in the DFT code, with a search for lower electronic states, 2 runs (140 to 146 atoms): 2,253 to 4,672 s each on 16 vCPUs (AMD EPYC, Intel Xeon).", "ωB97M-V single points on 9 structures in the DFT code, with a search for lower electronic states, 2 runs (140 to 146 atoms): 6,115 to 16,771 s each on 16 vCPUs (AMD EPYC, Intel Xeon)."]}